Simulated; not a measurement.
{"formula": "Cs3AuF6", "space_group": "P4/mnc", "property": "orbital make-up of the electronic states", "method": {"name": "r²SCAN, with Löwdin's projections of the states", "program": "our DFT code", "known_error": "In our tests on 61 crystals, our DFT code and VASP agreed within 0.05 eV on a centre and 1 point on a share nine times in ten, but another choice of orbitals often changes a share by 10 to 60% of itself, and typically moves a centre by 0.1 eV, or by 0.3 for an early metal's d and 0.7 for a metal's p."}, "notes": ["Our DFT code projects the states on free atoms' orbitals, made orthogonal by Löwdin's method, and our own script averages over energy, so counts and shares are approximate.", "A shell's centre is the mean energy of the middle 80% of its filled states, over all its element's atoms, and its marks are the means around their 10% and 90% points. Its count includes its share of the bonds, so a formally empty shell has one too.", "What a shell has below the lowest energy that is counted, as in the 2s bands of N, O and F, is left out, so its count can be short.", "Energies are from the valence-band top, and states are counted down to −12 eV, or −17 for Cs 5p. A shell may have gaps between its marks, so its centre is a mean and needn't be a level. Weight in a distant band can pull a mark far out, and the centre too.", "The shares of the highest filled and the lowest empty state are means over any states that are degenerate with them. Those within 0.3 eV can differ, since a flatter band nearby can outweigh that state.", "The rest of the states lies in shells that aren't named, such as most elements' outer s, or in no orbital, as between the atoms. Most metals' empty p shells aren't projected on, so their neighbours' counts and shares take in part of that weight.", "The empty d shell of Cs isn't projected on, so the other atoms' shares take in part of that weight.", "These states are calculated without spin–orbit coupling, which would split Au 5d and Cs 5p.", "The remaining notes are on the crystal's structure and ground state.", "In our tests on compounds of Rh, Ir, Pd, Pt or Au with oxygen or a halogen, the gap in r²SCAN was typically 30 to 50% narrower than HSE06's, which may itself be too wide."], "values": {"filled_shells": {"Cs 5p": {"electrons_per_atom": 5.9, "centre_eV": -6.05, "lower_mark_eV": -6.6, "upper_mark_eV": -5.2}, "Au 5d": {"electrons_per_atom": 8.6, "centre_eV": -3.55, "lower_mark_eV": -6.8, "upper_mark_eV": -1.2}, "F 2p": {"electrons_per_atom": 5.7, "centre_eV": -2.66, "lower_mark_eV": -5.9, "upper_mark_eV": -0.5}}, "shares_within_0.3_eV_of_the_valence_band_top_percent": {"F 2p": 80, "Au 5d": 15, "the rest": 5}, "shares_within_0.3_eV_of_the_conduction_band_bottom_percent": {"Au 5d": 51, "F 2p": 44, "the rest": 5}, "shares_of_the_highest_filled_state_percent": {"F 2p": 80, "Au 5d": 15, "the rest": 5}, "shares_of_the_lowest_empty_state_percent": {"Au 5d": 53, "F 2p": 41, "the rest": 6}}, "structure": {"cell": {"a": 6.268, "c": 11.473}, "sites": [["Cs", "2a", 0, 0, 0], ["Cs", "4d", 0, 0.5, 0.25], ["Au", "2b", 0, 0, 0.5], ["F", "4e", 0, 0, 0.2489], ["F", "8h", 0.1976, 0.4391, 0]], "relaxed_in": "r²SCAN", "starting_structure": "a calculated one from the Alexandria database"}, "ground_state": {"method": "r²SCAN", "program": "our DFT code", "energy_above_hull_meV_per_atom": 15, "magnetic_order": "none"}, "notes_on_the_results": {"notes": ["The highest energy at which Cs 5p holds most of the states is −5.44 eV, and the next band begins 0.40 eV above that."]}, "run_times": {"this_property": ["Our DFT code, r²SCAN single point with density of states (20 atoms, 48 k-points, 405-point k-mesh for the density of states): 35 s on 16 vCPUs (Intel Xeon)."]}}